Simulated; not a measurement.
{"what": "The passage of one Ti atom through monolayer h-BN with a single B vacancy.", "series": ["Metals through monolayer h-BN with a single B vacancy (the metal changes)", "Ti through monolayer h-BN with a single B vacancy, under biaxial tension (the strain changes)", "Ti through openings in monolayer h-BN (the opening changes)"], "method": "Plane-wave PAW DFT in our DFT code, with a smooth cutoff about 510 eV, Gaussian smearing of 0.01 eV, a dipole correction and a search for lower electronic states at each minimum and top. Structures, and every value that names no other method, are from r²SCAN+rVV10 on Γ alone, at its own lattice constant. The values of HSE06+rVV10, rev-vdW-DF2, RPBE are single points at those structures, and not their own minima or saddles. HSE06's rVV10 has our DFT code's own fitted damping. RPBE has no dispersion. The periodic cell is neutral, with one guest, and the sheet free-standing, with no substrate, metal film or field. Energies are static, with no zero-point or thermal terms, and with collinear spin and no spin–orbit coupling.", "search": "The learned potential PET-MAD-S 1.6 proposed the structures: it dropped the atom on up to ten spots of each face (or of one, where they're alike) and put it at 16 random places in the sheet, all within 2.3 Å of the defect's middle, and relaxed 9 ways through, of which 1 had its minima relaxed in DFT. The minima and tops given here were then relaxed in r²SCAN+rVV10, with every atom free and the cell fixed, the tops by a climbing elastic band. The atom was also dropped into the widest channel in r²SCAN+rVV10 itself. The path is the lowest over all those hops, which may be joined through copies by symmetry. Hops that looked far lower than the highest weren't climbed. No path was tried on which the atom stays behind in place of one of the sheet's, so a lower route may exist.", "lab_check": "The barriers are unchecked, as we found no measured one for a metal's passage through a known opening. Against related measurements, mostly on supported sheets or bulk crystals, r²SCAN+rVV10 missed two of our marks. Taking a top under the free atom's energy plus 0.3 eV as passable, it gave 4 of 5 reported outcomes (3 of them inferred with DFT's help), but not the only one that was blocked, Au at bilayer silica. For K on graphene it gave a binding 46% (0.46 eV) stronger, and a height just over 7% lower, than those on graphite, against marks of 25% and 7%. It met our marks on 6 bond lengths in graphene's holes (1.2% off on average; 4 are EXAFS fits of N-doped carbon powders) and on adatoms' sites and magnetism (5 of 6 right, but not Co's site).", "known_errors": "The search can miss a lower path or minimum. A second one, with other random starts and twice the effort, moved 5 of 58 random cases' barriers by over 0.1 eV: one down by 0.4 eV (53%), and four up by 8 to 14%. Another learned potential led DFT to a barrier over 0.1 eV lower in 2 of 27 (by 4 to 5%), and to such a deeper minimum in 1 of 28 (by 7% of its binding). Cells about twice as large moved 10 barriers by 0.05 eV on average (1.5% of their mean, but 45% of the smallest), and their binding energies by up to 7%, though the cases that depend most on the k-mesh weren't among them. In 4 cases VASP, on the same structures, differed by up to 0.02 eV in the barrier (at most 8%) and up to 0.13 eV in the binding energy (29% of that one).", "definitions": "A minimum counts if the guest has pulled none of the sheet's atoms from its place and lies within 3.1 Å of the defect's axis, or else only where no other was found. A landing is the lowest such one that an atom dropped from that side relaxed into, which can lie within the sheet, or at which the proposed paths stopped at over 0.5 Å from the middle on that side, if the way from there has the same top. A barrier is the path's top over that landing, so it leaves out the energy to get away again afterwards. The binding energy is the free atom's and the empty sheet's, less that of the deepest minimum that counts, which needn't lie on the path. A height is over the sheet's middle plane, as that lies about the atom. The solid metal is hcp Ti.", "empty_sheet": {"cell": "N36B35", "unstrained_lattice_constant_A": 2.499, "faces_are_alike": true, "widest_straight_channel_radius_to_the_nuclei_A": 1.56, "buckling_A": 0.51, "cell_moment_muB": {"r²SCAN+rVV10": 1.0, "HSE06+rVV10": 1.0, "rev-vdW-DF2": 1.0, "RPBE": 1.0}, "highest_filled_and_lowest_empty_level_from_the_upper_vacuum_eV": {"r²SCAN+rVV10": [-6.07, -4.8], "HSE06+rVV10": [-6.62, -4.47]}, "about": "This is the lowest form that was found from starts near the plain cut. One whose atoms have hopped to other sites could be lower.", "largest_move_as_the_opening_relaxed_A": 0.3}, "free_atom_moment_muB": {"r²SCAN+rVV10": 4.0, "HSE06+rVV10": 2.0, "rev-vdW-DF2": 3.47, "RPBE": 3.67}, "outcome": "In r²SCAN+rVV10 the opening holds the atom 10.6 eV more tightly than the perfect sheet does, so getting away costs more than passing.", "energies": {"barrier_from_above_eV": {"r²SCAN+rVV10": 1.28, "HSE06+rVV10": 1.27, "rev-vdW-DF2": 1.23, "RPBE": 1.19}, "binding_energy_eV": {"r²SCAN+rVV10": 11.43, "HSE06+rVV10": 11.55, "rev-vdW-DF2": 11.81, "RPBE": 11.07}, "top_over_the_free_atom_eV": {"r²SCAN+rVV10": -10.15, "HSE06+rVV10": -10.28, "rev-vdW-DF2": -10.58, "RPBE": -9.88}, "deepest_minimum_over_the_solid_metal_eV": {"r²SCAN+rVV10": -6.56}, "top_over_the_solid_metal_eV": {"r²SCAN+rVV10": -5.28}, "deepest_minimum_over_an_adatom_on_the_perfect_sheet_eV": {"r²SCAN+rVV10": -10.6, "HSE06+rVV10": -10.85, "rev-vdW-DF2": -10.9, "RPBE": -10.7}, "top_over_an_adatom_on_the_perfect_sheet_eV": {"r²SCAN+rVV10": -9.32, "HSE06+rVV10": -9.58, "rev-vdW-DF2": -9.67, "RPBE": -9.51}}, "agreement": {"barrier_from_above": "The 4 functionals span 0.09 eV (7% of r²SCAN+rVV10's value), and agree on the sign.", "binding_energy": "The 4 functionals span 0.74 eV (6% of r²SCAN+rVV10's value), and agree on the sign.", "top_over_the_free_atom": "The 4 functionals span 0.70 eV (7% of r²SCAN+rVV10's value), and agree on the sign."}, "rates": {"about": "log₁₀ of the passages a second of an atom at the upper landing, by Arrhenius's law with an assumed, and not calculated, attempt frequency of 10¹³ per second. It leaves out getting away on the far side, and the atom's leaving by easier ways.", "at_100_C": {"r²SCAN+rVV10": -4.3, "HSE06+rVV10": -4.2, "rev-vdW-DF2": -3.6, "RPBE": -3.1, "spread_in_decades": 1.2}, "at_400_C": {"r²SCAN+rVV10": 3.4, "HSE06+rVV10": 3.5, "rev-vdW-DF2": 3.8, "RPBE": 4.1, "spread_in_decades": 0.7}}, "landing_from_above": {"height_A": 1.17, "nearest_neighbours_A": {"N": [1.86, 1.86, 1.86]}, "guest_hirshfeld_moment_muB": 0.96, "guest_bader_charge_e": 1.58, "largest_move_of_a_sheet_atom_A": 0.97, "cell_moment_muB": {"r²SCAN+rVV10": 1.0, "HSE06+rVV10": 1.0, "rev-vdW-DF2": 1.0, "RPBE": 1.0}, "highest_filled_and_lowest_empty_level_from_the_upper_vacuum_eV": {"r²SCAN+rVV10": [-3.7, -2.39], "HSE06+rVV10": [-4.36, -1.62]}}, "top_of_the_path": {"height_A": 0.35, "nearest_neighbours_A": {"N": [1.83, 1.83, 1.83]}, "guest_hirshfeld_moment_muB": 0.87, "guest_bader_charge_e": 1.68, "largest_move_of_a_sheet_atom_A": 1.3, "cell_moment_muB": {"r²SCAN+rVV10": 1.0, "HSE06+rVV10": 1.0, "rev-vdW-DF2": 1.0, "RPBE": 1.0}, "highest_filled_and_lowest_empty_level_from_the_upper_vacuum_eV": {"r²SCAN+rVV10": [-4.21, -2.07], "HSE06+rVV10": [-4.9, -1.89]}, "energy_of_bending_the_sheet_alone_eV": 1.18}, "path": {"about": "From above to below, in r²SCAN+rVV10. Energies count from the landing from above, and the images' include the smearing's entropy.", "steps": [{"minimum_eV": 0.0, "height_A": 1.17, "nearest_neighbours_A": {"N": [1.86, 1.86, 1.86]}}, {"hop": "climbed", "top_eV": 1.28, "images_height_A": [1.17, 0.35, -0.61, -0.92, -1.1, -1.17], "images_eV": [0.0, 1.28, 0.71, 0.46, 0.16, 0.0], "images_cell_moment_muB": [1.0, 1.0, 1.0, 1.0, 1.0, 1.0]}, {"minimum_eV": 0.0, "height_A": -1.17, "nearest_neighbours_A": {"N": [1.86, 1.86, 1.86]}}], "crosses_this_far_from_the_axis_A": 0.0}, "structures": {"about": "Cartesian positions in Å, from r²SCAN+rVV10, of the guest and of 24 of the sheet's atoms about its way.", "cell": [[14.996, 0.0, 0.0], [-7.498, 12.987, 0.0], [0.0, 0.0, 14.0]], "empty": ["N 1.34 -0.78 0.00", "B -1.26 2.16 0.10", "N 0.02 1.59 0.26", "N -1.25 3.62 0.09", "B 1.22 -2.18 0.00", "N 2.50 -2.89 0.01", "B 2.50 0.03 0.00", "N 3.75 -0.72 -0.01", "B 1.28 2.18 0.10", "N 2.52 1.46 0.01", "B 0.00 4.34 0.08", "N 1.26 3.63 0.08", "B 3.74 -2.16 0.00", "B 3.76 2.18 0.00", "N -3.76 -0.73 -0.09", "B -3.75 -2.17 -0.08", "N -2.51 -2.91 -0.08", "B -2.50 0.01 -0.10", "N -1.37 -0.81 -0.26", "B -3.75 2.16 0.00", "N -2.50 1.44 0.00", "B 0.00 -4.35 0.00", "B -1.25 -2.20 -0.10", "N -0.01 -2.91 -0.02"], "landing_from_above": ["Ti 0.00 0.00 1.60", "N 1.42 -0.82 0.72", "B -1.26 2.22 0.37", "N 0.00 1.64 0.72", "N -1.26 3.63 0.06", "B 1.29 -2.21 0.38", "N 2.52 -2.91 0.07", "B 2.56 -0.02 0.38", "N 3.78 -0.72 0.07", "B 1.26 2.22 0.37", "N 2.50 1.45 0.33", "B 0.00 4.34 -0.01", "N 1.26 3.63 0.07", "B 3.76 -2.17 0.00", "B 3.75 2.16 0.09", "N -3.78 -0.72 0.06", "B -3.76 -2.17 -0.01", "N -2.52 -2.91 0.06", "B -2.56 -0.02 0.37", "N -1.42 -0.82 0.71", "B -3.75 2.16 0.08", "N -2.50 1.45 0.32", "B 0.00 -4.33 0.08", "B -1.29 -2.21 0.37", "N 0.00 -2.89 0.32"], "top_of_the_path": ["Ti 0.00 0.00 0.93", "N 1.58 -0.91 1.02", "B -1.28 2.29 0.55", "N 0.00 1.83 1.02", "N -1.27 3.65 0.09", "B 1.34 -2.25 0.55", "N 2.53 -2.93 0.09", "B 2.62 -0.04 0.54", "N 3.80 -0.73 0.09", "B 1.28 2.29 0.55", "N 2.51 1.45 0.47", "B 0.00 4.35 -0.02", "N 1.27 3.65 0.09", "B 3.77 -2.18 -0.02", "B 3.74 2.16 0.13", "N -3.80 -0.73 0.09", "B -3.77 -2.18 -0.02", "N -2.53 -2.93 0.09", "B -2.62 -0.04 0.55", "N -1.58 -0.91 1.02", "B -3.74 2.16 0.14", "N -2.51 1.45 0.48", "B 0.00 -4.32 0.13", "B -1.34 -2.25 0.55", "N 0.00 -2.89 0.48"]}, "run_times": ["relaxation with r²SCAN+rVV10 in our DFT code (2 atoms): 4 s on 8 vCPUs (AMD EPYC).", "starting structures, relaxed by the learned potential PET-MAD-S 1.6 (71 atoms): 75 s on 4 vCPUs (AMD EPYC).", "r²SCAN+rVV10 relaxations in our DFT code, with searches for lower electronic states, 17 runs (71 to 72 atoms): 71 to 225 s each on 16 vCPUs (AMD EPYC, Intel Xeon).", "a search for resting places and paths, by the learned potential PET-MAD-S 1.6 (72 atoms): 651 s on 8 vCPUs (AMD EPYC).", "r²SCAN+rVV10 climbing elastic band in our DFT code, with a search for lower electronic states at its top, 2 runs (72 atoms): 280 to 377 s each on 16 vCPUs (AMD EPYC).", "single points in our DFT code, with searches for lower electronic states, by r²SCAN+rVV10, rev-vdW-DF2, RPBE, 4 runs (1 to 72 atoms): 122 to 505 s each on 16 vCPUs (AMD EPYC, Intel Xeon).", "HSE06+rVV10 single point in our DFT code, started from r²SCAN+rVV10's, with searches for lower electronic states, 3 runs (71 to 72 atoms): 19 to 34 s each on one H200.", "single points in our DFT code, with searches for lower electronic states, by r²SCAN+rVV10 (71 atoms): 56 s on 16 vCPUs (AMD EPYC).", "HSE06+rVV10 single point in our DFT code, started from r²SCAN+rVV10's, with searches for lower electronic states (1 atoms): 19 s on one H100.", "r²SCAN+rVV10 single points of the free atom in our DFT code, from 2 starts of its spin, with searches for lower electronic states (1 atoms): 123 s on 8 vCPUs (AMD EPYC).", "rev-vdW-DF2 single points of the free atom in our DFT code, from 2 starts of its spin, with searches for lower electronic states (1 atoms): 105 s on 8 vCPUs (Intel Xeon).", "RPBE single points of the free atom in our DFT code, from 2 starts of its spin, with searches for lower electronic states (1 atoms): 50 s on 8 vCPUs (AMD EPYC).", "HSE06+rVV10 single points of the free atom in our DFT code, from 2 starts of its spin, with searches for lower electronic states (1 atoms): 210 s on 8 vCPUs (AMD EPYC).", "r²SCAN+rVV10 relaxation of the solid metal in our DFT code (2 atoms): 12 s on 8 vCPUs (AMD EPYC)."]}